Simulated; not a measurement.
{"formula": "Nb3SI4Cl3", "space_group": "P3m1", "property": "refractive index and optical absorption", "method": {"name": "r²SCAN+rVV10 by independent particles, moved to HSE06's gap, without excitons, local fields, phonons or spin–orbit coupling", "program": "dft", "known_error": "In our tests on 54 crystals with direct gaps over 1.2 eV, it missed the refractive index measured below the gap by 3% on average, while Abbe numbers were about a quarter too high, and absorption near the edge was often only half the measured."}, "notes": ["Local fields would lower the index and the absorption most for light polarised perpendicular to its layers. In our tests on four layered semiconductors, that index less the one within the layers was 0.2 to 0.6 too high, so a large birefringence may be half the real one, and a small one many times too small or of the wrong sign. If p, d or f levels of I form a band edge, spin–orbit coupling mixes them, which can brighten a weak or forbidden transition, though not one that parity forbids.", "The onsets share the error of HSE06's gap. We have no test on such crystals, and in our tests on other compounds of early transition metals HSE06 was usually wider than the measured gap, mostly an edge of absorption, by 0.4 to 1.0 eV.", "Coordinates of k are in the reciprocal axes of the conventional cell."], "caution": "Some of these results are doubtful; see the notes after them.", "values": {"refractive_index_at_long_wavelengths": 2.74, "electronic_permittivity": 7.49, "refractive_index_at_589_nm": 2.81, "refractive_index_at_589_nm_by_polarisation": {"across c": 2.81, "along c": 2.84}, "birefringence_at_long_wavelengths": 0.505, "birefringence_at_589_nm": 0.028, "abbe_number": null, "onset_of_direct_absorption_at_1_per_μm_eV": 1.67, "onset_above_band_gap_eV": 0.04, "onset_of_direct_absorption_at_10_per_μm_eV": 1.77, "direct_absorption_at_589_nm_per_μm": 6.8, "efficiency_of_an_ideal_solar_cell_0.5_μm_thick_by_direct_absorption_percent": 28.6}, "structure": {"cell": {"a": 7.382, "c": 6.464}, "sites": [["Nb", "3d", 0.129, 0.871, 0], ["S", "1a", 0, 0, 0.2698], ["I", "1b", "1/3", "2/3", 0.7635], ["I", "3d", 0.5035, 0.4965, 0.2432], ["Cl", "3d", 0.8416, 0.1584, 0.7592]], "relaxed_in": "r²SCAN+rVV10", "starting_structure": "a calculated one, made by putting other elements into a structure from the Materials Project or the Crystallography Open Database and relaxing it with the learned potential PET-OMat"}, "ground_state": {"method": "r²SCAN+rVV10", "program": "dft", "energy_above_hull_meV_per_atom": 1, "magnetic_order": "none"}, "notes_on_the_results": {"notes": ["Every transition is moved up by 0.65 eV, which makes the least direct gap 1.67 eV, as in HSE06. The band gap in HSE06 is 1.63 eV, and without phonons nothing is absorbed between the two.", "The transition across r²SCAN+rVV10's least direct gap, at a point near k = (0.39, 0, 0.04), is weak: its Kane energy 2|p|²/m is 0.07 eV, as a mean over polarisations (0.10 across c and 0.01 along c). The first transition at that point whose mean Kane energy is 1 eV or more lies 1.98 eV higher. But absorption is strong just above that gap, so the transition across the least direct gap doesn't describe the edge.", "The polarisations' onsets lie close together: their spread, from where one reaches 1 per μm to where all do, is 0.01 eV.", "Up to 9 eV, the mean ε₂, smoothed by 0.1 eV, has 5 peaks, of which the lowest in energy and the most prominent are 4.8 at 1.9 eV, 5.2 at 2.8 eV, 8.8 at 3.7 eV and 7.6 at 6.1 eV.", "Light of 589 nm lies above the direct gap, so the index there is the real part of a complex one, which we haven't tested and which can change fast with the wavelength. The mean index rises by 0.1021 from 656 to 486 nm, for an Abbe number of 18.0, which doesn't count, since the crystal absorbs at or near those wavelengths.", "Sunlight (AM1.5G) offers 24.7 mA/cm² above the band gap of 1.63 eV, of which a film 500 nm thick on a mirror, with no reflection at its front, absorbs 23.4. With only the radiative loss of a perfect absorber with that gap, a film's efficiency would be 28.6%.", "Spin–orbit coupling, which is left out, narrows the least direct gap by 0.13 eV, and may move the onsets by as much.", "The remaining notes are on the crystal's structure and ground state.", "At its size, the gap in r²SCAN+rVV10 is typically 20 to 40% too narrow, by our tests, and can be under half the real one."]}, "run_times": {"this_property": ["HSE06 single point with band energies (11 atoms, 80 k-points, bands at 6 k-points): 93 s on 16 vCPUs (Intel Xeon).", "r²SCAN+rVV10 single point with independent-particle optics (11 atoms, 80 k-points, 137 bands, k·p interpolation between the k-points): 66 s on 4 vCPUs (Intel Xeon).", "r²SCAN+rVV10 single point with independent-particle optics (11 atoms, 80 k-points, 1 k-point for the optics, 33 empty bands): 50 s on 4 vCPUs (Intel Xeon).", "Together these used 33 vCPU-minutes."]}}